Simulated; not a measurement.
{"formula": "Pd8Ga2As", "space_group": "C2/m", "property": "orbital make-up of the electronic states", "method": {"name": "r²SCAN, with Löwdin's projections of the states", "program": "our DFT code", "known_error": "In our tests on 61 crystals, our DFT code and VASP agreed within 0.05 eV on a centre and 1 point on a share nine times in ten, but another choice of orbitals often changes a share by 10 to 60% of itself, and typically moves a centre by 0.1 eV, or by 0.3 for an early metal's d and 0.7 for a metal's p."}, "notes": ["Our DFT code projects the states on free atoms' orbitals, made orthogonal by Löwdin's method, and our own script averages over energy, so counts and shares are approximate.", "A shell's centre is the mean energy of the middle 80% of its filled states, over all its element's atoms, and its marks are the means around their 10% and 90% points. Its count includes its share of the bonds, so a formally empty shell has one too.", "Energies are from the Fermi level, and states are counted down to −12 eV, or −17 for Ga 4s, Ga 4p, As 4s and As 4p. A shell may have gaps between its marks, so its centre is a mean and needn't be a level. Weight in a distant band can pull a mark far out, and the centre too.", "Densities of states are of both spins, and are converged to about 5%, except beside narrow peaks and in dips. Those at the Fermi level are averaged over about 0.1 eV, so beside a steep edge they take in its tail.", "The rest of the states lies in shells that aren't named, such as most elements' outer s, or in no orbital, as between the atoms. Most metals' empty p shells aren't projected on, so their neighbours' counts and shares take in part of that weight."], "values": {"filled_shells": {"Pd 4d": {"electrons_per_atom": 9.3, "centre_eV": -2.88, "lower_mark_eV": -4.9, "upper_mark_eV": -1.2}, "Ga 4s": {"electrons_per_atom": 1.2, "centre_eV": -7.13, "lower_mark_eV": -8.6, "upper_mark_eV": -1.7}, "Ga 4p": {"electrons_per_atom": 2.0, "centre_eV": -3.82, "lower_mark_eV": -5.8, "upper_mark_eV": -0.8}, "As 4s": {"electrons_per_atom": 1.6, "centre_eV": -12.34, "lower_mark_eV": -12.9, "upper_mark_eV": -5.3}, "As 4p": {"electrons_per_atom": 3.4, "centre_eV": -4.99, "lower_mark_eV": -6.3, "upper_mark_eV": -1.0}}, "states_at_the_fermi_level_per_eV_per_atom": 0.32, "mean_states_per_eV_per_atom_in_ranges_from_the_fermi_level": {"−1.5 to 0 eV": 0.93, "−0.3 to 0 eV": 0.33, "0 to 0.3 eV": 0.34, "0 to 1.5 eV": 0.3}, "shares_at_the_fermi_level_percent": {"Pd 4d": 53, "Ga 4p": 18, "As 4p": 11, "Ga 4s": 3, "As 4s": 2, "the rest": 13}, "states_at_the_fermi_level_per_eV_per_atom_of_its_element": {"Pd 4d": 0.23, "Ga 4s": 0.053, "Ga 4p": 0.31, "As 4s": 0.055, "As 4p": 0.39}}, "structure": {"cell": {"a": 15.237, "b": 4.108, "c": 5.581, "beta": 106.71}, "sites": [["Pd", "4i", 0.0982, 0, 0.4431], ["Pd", "4i", 0.1571, 0, 0.9652], ["Pd", "4i", 0.2892, 0, 0.6944], ["Pd", "4i", 0.4752, 0, 0.234], ["Ga", "4i", 0.3167, 0, 0.283], ["As", "2a", 0, 0, 0]], "relaxed_in": "r²SCAN", "starting_structure": "a calculated one from the Alexandria database"}, "ground_state": {"method": "r²SCAN", "program": "our DFT code", "energy_above_hull_meV_per_atom": 21, "magnetic_order": "none"}, "notes_on_the_results": {"notes": ["Within 1.5 eV of the Fermi level the density of states, per eV and atom and averaged over about 0.1 eV, is highest (1.78) at −1.40 eV. Within 1.5 eV of the Fermi level it is lowest (0.25) at the upper end of that range."]}, "run_times": {"this_property": ["Our DFT code, r²SCAN single point with density of states (11 atoms, 567 k-points, 3,468-point k-mesh for the density of states): 87 s on 16 vCPUs (AMD EPYC)."]}}